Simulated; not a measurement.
{"property": "binding of a point defect to a dislocation", "host": "CdTe", "host_structure": "zinc-blende", "dislocation": "30° Shockley partial", "burgers_vector": "1/6⟨112⟩, 2.68 Å long", "line": "⟨110⟩", "glide_plane": "{111}", "core": "Cd core", "form": "glide set, unreconstructed", "defect": "Mg in place of Cd", "series": ["Substitutes for Cd, and its vacancy, at the 30° Shockley partial (Cd core) in CdTe, by defect", "Mg in place of Cd at the dislocations of CdTe, by dislocation"], "definition": "The defect's energy in the perfect crystal less that at its best place found at the core, each over the same cell without it, so that a positive value means attraction. The defect is defined by the atoms added and removed, and may take any shape. The main value has the Fermi level at the middle of each method's own gap, and on each side the charge that HSE06 makes stable there, among those found. The cores' own bands keep their filling.", "cell": "A periodic cell of 576 atoms, 18.5 Å long along the line, has two straight dislocations of opposite sign, joined by a ribbon of intrinsic stacking fault. Each lies 22 Å from the nearest other, and the cell was strained to cancel its mean stress, except along the line. The two cores are chemically unlike, and can carry opposite charges, which shifts each one's electrostatic potential. One dislocation takes the defect.", "method": "Plane-wave PAW DFT in our DFT code, at 0 K, with no vibrations or spin–orbit coupling. Every run has a cutoff of 330 eV (the middle of its fade, and below the program's default for many elements), with our DFT code's larger frozen core for Cd and Te, and Gaussian smearing of 0.01 eV. r²SCAN relaxed the structures, at its own lattice. The values in HSE06 and a dielectric-dependent r²SCAN hybrid (13.3% exact exchange, which is 1/ε∞ in r²SCAN) are single points on those. Each supercell's energy follows our DFT code's search for lower electronic states, magnetic ones included. The reference is a perfect supercell of 576 atoms with the same length along the line. Forces are under 0.02 eV/Å, at the k-point (¼, ¼, ¼). Charged cells have Kumagai and Oba's correction, with r²SCAN's static permittivity (a mean of 10.7), and the two cells are aligned by the potential at the atoms farthest from the cores. A charge counts only where our own test finds its carriers bound to the defect, and not spread through the cell or along a core. A carrier that only a hybrid's own relaxation would trap is missed.", "search": "At the core the learned potential PET-MAD made 56 relaxations, from unlike sites and from random leaps. At each charge of the main search another learned potential relaxed 34 starts. DFT relaxed 9 structures: the lowest of those and some sites picked for their strain or bonding, and at other charges its own lowest and some with a bond opened. The perfect crystal was searched likewise, with 4 in DFT.", "known_errors": "This kind of calculation missed its small check against measurements. In Si, r²SCAN binds neutral O 44% and neutral B 90% more strongly than measured, and neutral Au 53% more weakly, though measurements average over sites. A weaker check of sites, mostly against images of nitride alloys, passed with 9 of 10: in eight cases in GaN, AlN and diamond (four from one experiment) r²SCAN puts the solute on the observed side of the core, as its size alone would, and in GaN it picks the dislocation that gathers more Al, but not the one that gathers more Mg. Binding energies in other hosts, and the charge levels, are unchecked. In 15 repeats, a cell with 1.8 times the atoms changed r²SCAN's binding by 0.025 eV (3%) on average, and by up to 0.08 eV (20%) for a charged dopant in GaAs. In 5, a longer line changed it by 0.016 eV (1%) on average. In 29 random cases, two searches from different seeds, one twice as wide and neither with exchanges of atoms, gave main values within 0.05 eV in 25. For a vacancy and an interstitial in SiC they differed by 0.6 and 0.7 eV (19 and 66%). In 6 cases the energy at some charge differed by over 0.1 eV, so the other charges and the levels are less sure. On 67 bindings in 14 semiconductors, r²SCAN in VASP differed by 0.024 eV (2%) on average, and at most by 0.18 eV (43%), for Cu in InP. That leaves out five in which VASP ended in another spin state, and those in which it gave no value. In 58 tests of r²SCAN, PBEsol and RPBE on small cells, these settings gave forces within 0.5% of those at 600 eV with the default cores.", "doubts": ["Some of these results are doubtful; see the notes after them."], "charge": {"at_the_core": 0, "in_the_perfect_crystal": 0}, "binding_energy_eV": {"r²SCAN": 0.01, "HSE06": 0.02, "dielectric-dependent r²SCAN hybrid": 0.01}, "by_charge": {"+2": {"r²SCAN at the core": "leaves holes in a band", "r²SCAN in the perfect crystal": "leaves holes in a band"}, "0": {"r²SCAN at the core": "4 Te at 2.77–2.81 Å, 0.0 μB", "r²SCAN in the perfect crystal": "4 Te at 2.80 Å, 0.0 μB", "binding_eV": {"r²SCAN": 0.01, "HSE06": 0.02}}, "−2": {"r²SCAN at the core": "leaves electrons in a band", "r²SCAN in the perfect crystal": "leaves electrons in a band"}}, "charge_levels": {"about": "Transitions between the charges that count, in eV above the perfect crystal's valence edge, so with no shallow, hydrogen-like ones. HSE06 has only the charges that r²SCAN makes stable in or near its gap, at the core or in the crystal. The core's are given only within the window in which the clean core stays neutral, as judged by the clean array's bands and by opening or forming a bond to trap two carriers, with like trials of one.", "r²SCAN": {"crystal's_gap": 1.17, "in_the_perfect_crystal": "none found", "window": [0.36, 1.12], "at_the_core": "none found", "binding_eV_with_the_Fermi_level_at_the_window's_ends": [0.01, 0.01]}, "HSE06": {"crystal's_gap": 1.52, "in_the_perfect_crystal": "none found", "window": [0.38, 1.46], "at_the_core": "none found", "binding_eV_with_the_Fermi_level_at_the_window's_ends": [0.02, 0.02]}}, "by_place": {"about": "r²SCAN's binding at each unlike place that it relaxed, with the charge 0 there and in the perfect crystal.", "columns": ["x from the core's middle (Å)", "y", "the clean site's volume (% over the crystal's)", "nearest atoms", "binding (eV)"], "rows": [[2.7, 3.7, -2.0, "4 Te at 2.77–2.81 Å", 0.01], [-1.3, 3.8, -2.0, "4 Te at 2.76–2.82 Å", 0.01], [-11.4, -11.5, 0.0, "4 Te at 2.80 Å", 0.0, "between the dislocations"], [0.0, 0.1, 15.4, "3 Te at 2.71–2.72 Å", -0.17]]}, "structures_in_r²SCAN": {"about": "Of the main states. Atoms are given in Å from the guest, with z along the line, and at the core y normal to {111}. The crystal's nearest neighbours are 2.84 Å apart. A Löwdin charge depends on its basis, and suits only a comparison of the two places.", "clean_core": {"period_ang": 4.64, "in_9.27_ang_of_line": {"rings_of_3_4_5_or_7_atoms": {}, "atoms_without_their_four_usual_neighbours": {"Cd bonded to 3 Te": 2}}, "shortest_and_longest_bonds_ang": {"Cd–Te": [2.75, 2.91]}, "least_and_greatest_bond_angle_deg": [93, 125]}, "at_the_core": {"ang_from_the_core's_middle": 4.6, "side": "the extra half-plane's (compressed)", "clean_site's_Voronoi_volume_percent_over_the_crystal's": -2.0, "clean_site's_neighbours": {"Te": 4}, "nearest_atoms": "4 Te at 2.77–2.81 Å", "ang_off_its_site": 0.03, "host_atoms_that_moved_over_0.3_bonds": 0, "Lowdin_charge_e": 1.36, "moment_added_to_the_cell_muB": 0.0, "atoms": ["Mg 0.00 0.00 0.00", "Te -0.01 2.77 0.08", "Te 1.23 -1.02 2.27", "Te -2.66 -0.83 0.31", "Te 1.23 -1.03 -2.31", "Cd 1.05 -3.83 1.90", "Cd 3.93 -0.07 2.16", "Cd -2.70 -3.59 0.24", "Cd -4.07 0.06 -1.99", "Cd -1.33 3.75 -2.21", "Cd 2.67 3.73 -0.06", "Cd 0.02 0.02 4.63", "Cd 0.02 0.02 -4.64", "Cd 3.92 -0.08 -2.48", "Cd -1.34 3.76 2.40", "Cd 1.05 -3.83 -2.73", "Cd -4.08 0.07 2.64", "Te -0.34 -4.86 -0.42"]}, "in_the_perfect_crystal": {"nearest_atoms": "4 Te at 2.80 Å", "ang_off_its_site": 0.0, "host_atoms_that_moved_over_0.3_bonds": 0, "Lowdin_charge_e": 1.36, "moment_added_to_the_cell_muB": 0.0, "relaxation_volume_from_the_cell's_pressure_ang3": -3.0, "atoms": ["Mg 0.00 0.00 0.00", "Te 0.00 2.80 0.00", "Te -2.64 -0.93 0.00", "Te 1.32 -0.93 -2.29", "Te 1.32 -0.93 2.29", "Cd 4.00 0.00 -2.32", "Cd 1.34 -3.78 -2.32", "Cd 4.00 0.00 2.32", "Cd -1.33 3.78 -2.31", "Cd 2.67 3.78 0.00", "Cd 1.34 -3.78 2.32", "Cd -1.33 3.78 2.31", "Cd -2.68 -3.78 0.00", "Cd -4.01 0.00 -2.31", "Cd -4.01 0.00 2.31", "Cd 0.00 0.00 -4.63", "Cd 0.00 0.00 4.63"]}}, "notes_on_the_results": {"doubts": ["The defect is hardly bound or is repelled, so the value is only that of the best place tried, 5 Å from the core's middle, and would tend to zero farther out."]}, "run_times": ["r²SCAN relaxation of the host alone in the dipole's cell, with a search for lower electronic states, in our DFT code (576 atoms): 81 s on one H200.", "a search of a defect's sites and shapes, with the learned potential PET-MAD, 2 runs (576 atoms): 111 to 113 s each on 16 vCPUs (Intel Xeon).", "r²SCAN relaxation of the defect in the dipole's cell, with a search for lower electronic states, in our DFT code, 7 runs (576 atoms): 67 to 412 s each on one H200.", "r²SCAN relaxation of the defect in the dipole's cell, with a search for lower electronic states, in our DFT code, 2 runs (576 atoms): 74 to 404 s each on one H100.", "relaxations with a learned potential, and not DFT, 6 runs (576 atoms): 4 to 5 s each on one shared H100.", "HSE06 single point of the defect in the dipole's cell, with a search for lower electronic states, in our DFT code (576 atoms): 152 s on one H200.", "HSE06 single point of the host alone in the dipole's cell, with a search for lower electronic states, in our DFT code (576 atoms): 143 s on one H200.", "r²SCAN relaxation of carriers that the clean core traps, in the dipole's cell, with a search for lower electronic states, in our DFT code, 2 runs (576 atoms): 77 to 381 s each on one H200.", "r²SCAN relaxation of carriers that the clean core traps, in the dipole's cell, with a search for lower electronic states, in our DFT code, 4 runs (576 atoms): 81 to 231 s each on one H100.", "dielectric-dependent r²SCAN hybrid single point of the defect in the dipole's cell, with a search for lower electronic states, in our DFT code (576 atoms): 225 s on one H200.", "dielectric-dependent r²SCAN hybrid single point of the host alone in the dipole's cell, with a search for lower electronic states, in our DFT code (576 atoms): 204 s on one H200.", "r²SCAN relaxation of the host alone in the perfect supercell, with a search for lower electronic states, in our DFT code (576 atoms): 61 s on one H100.", "r²SCAN relaxation of the defect in the perfect supercell, with a search for lower electronic states, in our DFT code, 4 runs (576 atoms): 66 to 83 s each on one H200.", "HSE06 single point of the defect in the perfect supercell, with a search for lower electronic states, in our DFT code (576 atoms): 158 s on one H200.", "HSE06 single point of the host alone in the perfect supercell, with a search for lower electronic states, in our DFT code (576 atoms): 135 s on one H200.", "dielectric-dependent r²SCAN hybrid single point of the defect in the perfect supercell, with a search for lower electronic states, in our DFT code (576 atoms): 237 s on one H200.", "dielectric-dependent r²SCAN hybrid single point of the host alone in the perfect supercell, with a search for lower electronic states, in our DFT code (576 atoms): 201 s on one H200."]}